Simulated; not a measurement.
{"formula": "Cu2MgO4", "space_group": "R3m", "property": "lattice thermal conductivity", "of": {"temperature_K": 300}, "method": {"name": "the phonons' Boltzmann equation with three-phonon, four-phonon and isotope scattering but none by electrons or spins, and wave-like tunnelling between branches, on forces from r²SCAN", "program": "The DFT code, phono3py 4.13 and FourPhonon 1.3, with our own scripts for the force constants", "known_error": "In our test on six metals, against the lattice's part in published calculations that have the electrons' scattering, three came within 15% and three were about 2 to 4 times too high, and four carbides and nitrides that we checked for their high values were 4 to 9 times too high."}, "notes": ["The conductivity is a mean over directions, for the perfect lattice as it is at 0 K, whether or not that survives to this temperature.", "The force constants were fitted to the forces in 46 randomly displaced supercells, without the long-range forces of Born charges, which need a gap.", "In r²SCAN the crystal has no gap, or one of under 0.1 eV. Heat that electrons carry, which is most of a good metal's, is left out, and so is their scattering of phonons. In our test, InAs, InSb and black phosphorus, whose calculated gaps are under 0.1 eV, came within 13% of their measured conductivities. Cu, TiC and θ-TaN came within 15% of the lattice's part in published calculations that have that scattering, but W was 4 times as high. Al was about 2 to 3.5 times as high as published even without it. TiN, HfN, TaC and NbC, which were checked for their high values, were 4 to 9 times as high as published lattice parts.", "The strongest bonds set the cubic forces' share, which says little of a loosely held atom.", "The carriers' medians are weighted by the heat that each mode carries, and that of the free path needn't be the product of the other two. These medians follow whichever modes still carry the heat, so more scattering can raise them.", "Branches are counted from the lowest at each wavevector.", "The phonons' mesh has 729 wavevectors, and a listed mode's share of the heat is that of all its equivalent wavevectors together. The modes nearest Γ also stand for the longer waves that the mesh misses, so their shares, and those of the lowest frequencies, depend on the mesh.", "Tunnelling between branches is in the conductivity, and is left out of the shares of the heat and of the medians.", "The crystal is taken as perfectly ordered, and any mixing of its elements on one kind of site, as in a solid solution, would usually lower the conductivity, and greatly if their masses differ widely.", "An element's sites are numbered in the order in which the structure lists them.", "The heat capacity and the diffusivity too are the vibrations' alone.", "The supercells' electrons are smeared by 0.2 eV, which weakens any anomaly that comes from the Fermi surface.", "Wavevectors q are in the reciprocal axes of the conventional cell.", "The remaining notes are on the crystal's structure and ground state.", "Without a U, r²SCAN can turn an insulating oxide or halide with moments into a metal.", "r²SCAN can give a metal moments that are too large, or that the real one lacks, and can choose the wrong order."], "caution": "Some of these results are doubtful; see the notes after them.", "structure": {"cell": {"a": 5.854, "c": 14.271}, "sites": [["Cu", "3a", 0, 0, 0], ["Cu", "9b", 0.165, 0.835, 0.4535], ["Mg", "3a", 0, 0, 0.2377], ["Mg", "3a", 0, 0, 0.6191], ["O", "3a", 0, 0, 0.3781], ["O", "3a", 0, 0, 0.864], ["O", "9b", 0.1559, 0.8441, 0.7108], ["O", "9b", 0.181, 0.819, 0.1957]], "relaxed_in": "r²SCAN", "starting_structure": "a calculated one from the Materials Project"}, "values": {"conductivity_W_per_m_K": 13, "conductivity_by_axis_W_per_m_K": {"a": 14, "b": 14, "c": 12}, "isotopically_pure_conductivity_W_per_m_K": 13, "conductivity_in_100_nm_grains_W_per_m_K": 7.1, "conductivity_by_axis_within_one_100_nm_grain_W_per_m_K": {"a": 7.4, "b": 7.4, "c": 6.6}, "frequency_below_which_heat_is_carried_in_100_nm_grains_cm-1": {"50%": 92, "90%": 230}, "percent_of_heat_by_the_lowest_three_branches_in_100_nm_grains": 80, "lattice_thermal_diffusivity_mm2_per_s": 4.1, "isochoric_heat_capacity_MJ_per_m3_K": 3.17, "heat_carriers": {"median_free_path_nm": 76, "median_speed_km_per_s": 3.7, "median_lifetime_ps": 19, "percent_of_heat_capacity_that_carries_half_the_heat": 0.66}, "frequency_below_which_heat_is_carried_cm-1": {"50%": 72, "90%": 150}, "percent_of_heat_by_frequency_cm-1": {"0 to 25": 9, "25 to 50": 16, "50 to 75": 31, "75 to 100": 20, "100 to 125": 11, "125 to 150": 4, "150 to 175": 1, "175 to 200": 2, "200 to 225": 1, "225 to 250": 1, "over 250": 4}, "percent_of_heat_by_branch": {"1": 26, "2": 35, "3": 28, "4": 1, "5": 1, "6": 1, "7 to 42": 9}, "modes_that_carry_the_most_heat": [{"branch": 3, "at": "q = (1/9, 0, 0)", "equivalent_wavevectors": 6, "frequency_cm-1": 52, "speed_km_per_s": 7.1, "lifetime_ps": 50, "percent_of_heat": 8.2}, {"branch": 2, "at": "q = (1/9, 0, 0)", "equivalent_wavevectors": 6, "frequency_cm-1": 25, "speed_km_per_s": 3.7, "lifetime_ps": 98, "percent_of_heat": 4.4}, {"branch": 3, "at": "q = (1/9, 0, 1/3)", "equivalent_wavevectors": 6, "frequency_cm-1": 73, "speed_km_per_s": 6.5, "lifetime_ps": 23, "percent_of_heat": 3.0}, {"branch": 1, "at": "q = (0, 1/9, 1/3)", "equivalent_wavevectors": 6, "frequency_cm-1": 40, "speed_km_per_s": 4.1, "lifetime_ps": 54, "percent_of_heat": 2.8}, {"branch": 1, "at": "q = (1/9, 0, 0)", "equivalent_wavevectors": 6, "frequency_cm-1": 22, "speed_km_per_s": 3.3, "lifetime_ps": 77, "percent_of_heat": 2.7}, {"branch": 3, "at": "q = (0, 1/9, 1/3)", "equivalent_wavevectors": 6, "frequency_cm-1": 68, "speed_km_per_s": 6.4, "lifetime_ps": 21, "percent_of_heat": 2.6}, {"branch": 3, "at": "q = (1/9, 1/9, 1/3)", "equivalent_wavevectors": 12, "frequency_cm-1": 99, "speed_km_per_s": 6.2, "lifetime_ps": 13, "percent_of_heat": 2.5}, {"branch": 2, "at": "q = (1/9, 0, 1/3)", "equivalent_wavevectors": 6, "frequency_cm-1": 41, "speed_km_per_s": 3.9, "lifetime_ps": 52, "percent_of_heat": 2.4}], "heat_capacity_weighted_anharmonic_linewidth_percent_of_frequency": 1.3, "cubic_forces_at_classical_thermal_displacements_percent_of_harmonic": 18, "four_phonon_percent_of_heat_carrying_phonons_scattering": 6, "tunnelling_percent_of_conductivity": 3}, "ground_state": {"method": "r²SCAN", "program": "dft", "energy_above_hull_meV_per_atom": 74, "magnetic_order": "antiferromagnetic"}, "notes_on_the_results": {"notes": ["Those differ slightly, which adds to the error of any difference between the runs, and can by itself fail a check.", "The forces are those of the antiferromagnetic state that was calculated, at 0 K. Its spins then have less symmetry than the crystal, so the fit averages the force constants over their domains, and misses the harmonic forces by 4.9%. Heat that the spins carry is left out, and so is their scattering of phonons. That scattering would lower the lattice's part, above all where the spins are disordered.", "The conductivity would be 6% higher without four-phonon scattering, and 1% lower in the relaxation-time approximation.", "Our own correction for the longest sound waves, which phono3py's mesh samples poorly, gives 14% of the conductivity.", "The grains' walls are taken to scatter every phonon. The conductivity in grains includes 0.40 W/(m K) of tunnelling, which was calculated again with the walls' scattering added to the modes' widths. The values by axis within one grain include tunnelling.", "Tunnelling isn't calculated again for the mean values without four-phonon scattering and with one isotope of each element, but is held at 0.41 W/(m K).", "By the fitted force constants, the lowest optical mode at Γ is 158 cm⁻¹, moving the atoms mostly along c, with 83% of its kinetic energy on Cu (75% on Cu1) and 12% on O; and the lowest mode of the waves that double the cell, at q = (0, 0, 3/2), is 87 cm⁻¹, moving the atoms mostly perpendicular to c, with 66% of its kinetic energy on Cu (58% on Cu2) and 29% on O (11% on O3). A mode can be low because its atoms are heavy, so these shares needn't show which atom is held most loosely.", "A separate calculation of its harmonic spectrum, by frozen waves, found no imaginary mode at its own wavevectors.", "The remaining notes are on the crystal's structure and ground state.", "Another structure of this formula, one from the Materials Project in space group I4_1/a, lies 62 meV per atom below the crystal.", "In its magnetic order, a distortion strains the crystal by up to 1.5% and shifts atoms by up to 0.05 Å, which is averaged out in the structure that is given."]}, "run_times": {"this_property": ["Drawing of randomly displaced supercells: 3 s on 4 vCPUs (AMD EPYC).", "r²SCAN single point, 53 runs (spin-polarised): from 1.8 min (84 atoms, 3×3×3 k-mesh) to 9.6 min (112 atoms, 30 k-points) on 16 vCPUs, summing to 3.5 h.", "r²SCAN single point, with its SCF unconverged (140 atoms, 18 k-points, spin-polarised): 72 min on 16 vCPUs (AMD EPYC).", "r²SCAN single point (140 atoms, 18 k-points, spin-polarised): 4.4 h on 32 vCPUs (Intel Xeon).", "phono3py and FourPhonon, phonon Boltzmann transport with three-phonon scattering and randomly sampled four-phonon processes, after a fit of force constants to given forces (14 atoms, 729 three-phonon q-points): 5.6 min on 16 vCPUs (Intel Xeon).", "Together these used 220 vCPU-hours."]}}